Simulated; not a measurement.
{"formula": "CeAg2HgCl8", "space_group": "P2/m", "property": "Bader charges", "method": {"name": "r²SCAN+rVV10, with Bader's analysis of the density", "program": "our DFT code", "known_error": "In our tests on over 100 crystals, our DFT code's and VASP's mean charges of an element differed by 0.01 e in the median, and by about 0.3 e at most, in perchlorates, where our DFT code's match a calculation with all the electrons."}, "notes": ["Sites are numbered by element in the order of the structure's list, and are given only where an element's atoms differ by 0.05 e or more.", "A Bader charge is not an oxidation state: in a salt it's usually smaller, and in an alloy it also counts how the atoms share the space.", "Our own script averages the atoms' charges, and gives any maximum of the density on a bond between two like atoms of a non-metal or metalloid to those atoms.", "The values leave out spin–orbit coupling.", "The remaining notes are on the crystal's structure and ground state.", "r²SCAN+rVV10 puts Cu's and Ag's filled d levels too high, so such a compound's gap is typically 1 to 2 eV too narrow, and can close.", "With spin–orbit coupling a gap in r²SCAN+rVV10 is usually too narrow, so it needn't be nearer the real one than the gap without."], "values": {"mean_charges_e": {"Ag": 0.69, "Ce": 2.19, "Hg": 0.93, "Cl": -0.56}, "charges_of_unlike_sites_e": {"Cl1": -0.59, "Cl2": -0.49, "Cl3": -0.59}, "mean_basin_volumes_Å3": {"Ag": 19.1, "Ce": 17.8, "Hg": 21.3, "Cl": 29.2}}, "structure": {"cell": {"a": 6.03, "b": 8.276, "c": 6.262, "beta": 93.3}, "sites": [["Ag", "2i", 0, 0.2591, 0], ["Ce", "1g", 0.5, 0, 0.5], ["Hg", "1h", 0.5, 0.5, 0.5], ["Cl", "2m", 0.2383, 0, 0.1548], ["Cl", "2n", 0.2478, 0.5, 0.1813], ["Cl", "4o", 0.2571, 0.2315, 0.6647]], "relaxed_in": "r²SCAN+rVV10", "starting_structure": "a calculated one from the Alexandria database"}, "ground_state": {"method": "r²SCAN+rVV10", "program": "our DFT code", "energy_above_hull_meV_per_atom": 26, "magnetic_order": "none"}, "run_times": {"this_property": ["Our DFT code, r²SCAN+rVV10 single point with Bader charges (12 atoms, 126 k-points): 26 s on 16 vCPUs (Intel Xeon)."]}}